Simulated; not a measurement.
{"formula": "ScSbO4", "space_group": "I4_1md", "property": "relaxed structure and formation energy", "method": {"name": "r²SCAN", "program": "dft", "known_error": "On oxides and halides in our tests, it missed measured formation enthalpies by 0.07 eV per atom and volumes by 1% on average. Its competing phases and elements may have used any of our builds. Put on one zero, their energies agreed within 0.13 meV per atom in nine of ten, but about one magnetic run in fifty ended in another state."}, "notes": ["A learned potential took the relaxation's first steps, and DFT finished it. No distortion of lower symmetry was looked for, except any that an order of spins or orbitals brings, so the crystal may be unstable against one.", "The values with spin–orbit coupling rest on a further run, with no atom moved. All the others leave it out.", "The hull is built from a list of measured and predicted phases of these elements, in the same method. Most of those were relaxed by a learned potential and then loosely by DFT, which in a few left the potential's cell as it was.", "In our tests the cohesive energies of 22 transition metals missed by 0.4 eV per atom on average, and a compound carries its elements' errors in proportion.", "A label such as O1 counts that element's sites, in the structure's order.", "The formation energy is relative to hcp Sc (ferromagnetic in r²SCAN, unlike the real metal; the moments lower that metal by about 40 meV per Sc atom), rhombohedral Sb and O₂ molecules.", "The gap in r²SCAN is typically 20 to 30% too narrow, by our tests."], "caution": "Some of these results are doubtful; see the notes after them.", "values": {"formation_energy_eV_per_atom": -2.533, "energy_above_hull_meV_per_atom": 23, "cohesive_energy_eV_per_atom": 5.52, "band_gap_eV": 2.0, "gap_is_direct": true, "least_direct_gap_eV": 2.0, "density_g_per_cm3": 5.39, "volume_Å3_per_atom": 11.85, "magnetic_order": "none", "formation_energy_with_spin_orbit_eV_per_atom": -2.526, "band_gap_with_spin_orbit_eV": 2.0, "least_direct_gap_with_spin_orbit_eV": 2.0, "dimensions_of_bonding": 3, "is_polar": true, "nearest_neighbours_Å": {"Sb–O": 1.94, "Sc–O": 2.04}, "neighbours": {"Sc": "6 O (2 at 2.04, 2 at 2.09 and 2 at 2.17 Å) [ScO₆ octahedron, angles 73 to 105°]", "Sb": "6 O (2 at 1.94, 2 at 2.02 and 2 at 2.05 Å) [SbO₆ octahedron, angles 79 to 99°]", "O1": "2 Sb at 2.02 and 2.05 Å and 1 Sc at 2.17 Å", "O2": "1 Sb at 1.94 Å and 2 Sc at 2.04 and 2.09 Å"}, "shortest_distances_of_other_pairs_Å": {"Sc–Sb": 3.08, "Sc–Sc": 3.7, "Sb–Sb": 3.7}, "lowest_mixture_of_other_formulas": [{"formula": "Sc11Sb3O24", "space_group": "P1", "share_of_atoms": 0.576, "formation_energy_eV_per_atom": -3.249, "structure_is_by_analogy": true}, {"formula": "Sb2O5", "space_group": "C2/c", "share_of_atoms": 0.424, "formation_energy_eV_per_atom": -1.415}], "energy_above_that_mixture_meV_per_atom": -62}, "structure": {"cell": {"a": 6.675, "c": 6.382}, "sites": [["Sc", "4a", 0, 0, 0], ["Sb", "4a", 0, 0, 0.4827], ["O", "8b", 0, 0.1926, 0.7264], ["O", "8b", 0, 0.1941, 0.2566]], "relaxed_in": "r²SCAN", "before_relaxation": {"source": "a calculated one from the Open Quantum Materials Database", "space_group": "I4_1md", "cell": {"a": 6.672, "c": 6.402}, "sites": [["Sc", "4a", 0, 0, 0], ["Sb", "4a", 0, 0, 0.4824], ["O", "8b", 0, 0.1923, 0.7279], ["O", "8b", 0, 0.1949, 0.2548]]}}, "notes_on_the_results": {"notes": ["Through its 6 O, Sc shares edges with 2 Sb, and corners with 4 Sc (Sc–O–Sc 127°) and 4 Sb. Through its 6 O, Sb shares edges with 2 Sc, and corners with 4 Sc and 4 Sb (Sb–O–Sb 131°).", "The crystal lies 23 meV per atom above another structure of this formula, one from OQMD in space group P2_1/c. That structure has a formation energy of −2.556 eV per atom and 11.8 Å³ per atom, and is listed with 12 atoms in its primitive cell. On its own mesh of k-points, that structure's gap is 3.0 eV in r²SCAN.", "No moments survive from a start with parallel spins.", "The band gap is direct, at Γ."]}, "run_times": {"relaxation_and_ground_state": ["The learned potential PET-MAD, first guess at the structure, which DFT may not use (12 atoms): 12 s on 4 vCPUs (AMD EPYC).", "r²SCAN single point, 3 runs (12 atoms): from 5 s (45 k-points) to 13 s (256 k-points) on 4 vCPUs (AMD EPYC), summing to 30 s.", "r²SCAN relaxation (12 atoms, 4×4×4 k-mesh, 6 steps): 14 s on 4 vCPUs (AMD EPYC).", "r²SCAN single point with band energies, 2 runs (12 atoms, 4×4×4 k-mesh): 7 s (bands at 3 k-points) and 13 s (bands at 50 k-points) on 4 vCPUs (AMD EPYC).", "r²SCAN+SOC single point with band energies (12 atoms, 45 k-points, bands at 7 k-points): 17 s on 4 vCPUs (AMD EPYC).", "Together these used 6.2 vCPU-minutes."]}}